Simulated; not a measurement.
{"formula": "LiGaSe2", "space_group": "Pna2_1", "property": "the gap and the moments in a hybrid functional", "method": {"name": "a hybrid functional, starting from the crystal as relaxed in r²SCAN", "program": "dft", "settings": {"hybrid": "B3LYP"}, "run_in": "B3LYP", "as_run": ["The DFT code calculated the crystal as relaxed in r²SCAN, with no atom moved, in B3LYP, which has 20% exact exchange at every range, with parameters fitted to molecules."], "in_general": "Bands and any moments are made self-consistent in the hybrid from the ground state's magnetic order, with atoms held and without spin–orbit coupling. The less a crystal screens, the more exact exchange it needs. In our tests against 125 nonmagnetic solids' measured gaps, HSE06 was mostly nearer where PBE0 gave under 5 eV, which averaged 0.5 too wide. PBE0 was nearer above. Beyond 6.5 eV both fell short. The DFT code gives the levels and the moments, and our own scripts find the band edges among them."}, "notes": ["The DFT code calculated the crystal as relaxed in r²SCAN, with no atom moved, in B3LYP, which has 20% exact exchange at every range, with parameters fitted to molecules."], "structure": {"cell": {"a": 6.878, "b": 8.278, "c": 6.591}, "sites": [["Li", "4a", 0.0875, 0.1218, 0], ["Ga", "4a", 0.0729, 0.626, 0.0032], ["Se", "4a", 0.0662, 0.6184, 0.3704], ["Se", "4a", 0.0937, 0.1346, 0.3871]], "relaxed_in": "r²SCAN", "starting_structure": "a measured one from the Crystallography Open Database"}, "values": {"band_gap_by_B3LYP_in_eV": 3.48}, "notes_on_the_results": {"notes": ["Band gap (B3LYP): 3.48 eV, direct, at Γ. r²SCAN's own gap is 2.73 eV, and direct."]}, "run_times": {"this_calculation": ["B3LYP single point with band energies (16 atoms, 36 k-points, bands at 5 k-points): 54 s on 16 vCPUs (AMD EPYC)."]}}